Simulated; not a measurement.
{"step": "a step that breaks Al23–H268, Ga24–H267, Ga27–H267 and Si206–H268 and forms Al23–H267, Ga24–H268, Ga27–H268 and Si206–H267, which the search gave in place of the N vacancy + H₂ → 2 H on its cations, in a cell of charge +1", "site": "a vacancy of N", "place": "0.7 Å into the Al₀.₂₅Ga₀.₇₅N from interface 2, the N face, (000-1), of Al₀.₂₅Ga₀.₇₅N under SiO₂", "stack": "SiO₂ on the polar faces of Al₀.₂₅Ga₀.₇₅N", "model": "The clean cell has 266 atoms and is 11.5 × 11.5 Å in the plane. It repeats 12 Å of Al₀.₂₅Ga₀.₇₅N and 13 Å of amorphous SiO₂, with no vacuum. In the plane the Al₀.₂₅Ga₀.₇₅N has r²SCAN's lattice constant of GaN (a = 3.184 Å). About a quarter of each plane's cations are Al, at random, but its band edges are an ordered alloy's. The film is one small, fully bonded network of about 2.3 g/cm³, which stands in for the glass. Interface 1 has nine Ga–O and three Al–O bonds to the film. Interface 2 has seven N–Si and four N–Ga bonds to the film, with four Ga atoms in the film beside it. Both faces' bonding was chosen by counting electrons, to fill every bond and to offset the crystal's polarisation. The cell has one threefold Al atom and three threefold O atoms. The cell began with the bonds of a model of SiO₂ on the polar faces of GaN. That is one of 48 networks that were annealed by switching bonds under a model of springs, with six H atoms on chosen sorts of site. The learned potential PET-MAD relaxed the lowest, and r²SCAN chose among eight for a low energy, a clean gap, a small field in the channel and a usual density. The cell was aged until 47 anneals and pushes with PET-MAD proposed nothing that r²SCAN put 0.01 eV lower. r²SCAN then relaxed its atoms and its period. A real interface has many local structures, and this is only one.", "method": "Plane-wave PAW DFT in our DFT code, with waves that fade out about a cutoff of 510 eV and end at 561, the one k-point (¼, ¼, ¼) and 0.01 eV of Gaussian smearing. A model of springs sketched routes for this step, with its possible partners and the sides from which they meet. PET-MAD and another learned potential followed those, and proposed 2 routes. The meta-GGA r²SCAN took a single point at each one's top, and relaxed the ends of each, with all atoms free in a fixed lattice. It ran a climbing-image nudged elastic band of five inner images on 1 of them. The screened hybrid HSE06 then relaxed that route's ends and band again. The values in the double range-separated hybrid HISS are single points on HSE06's structures. A charge's periodic images are removed by this study's own solution of Komsa and Pasquarello's model for layered dielectrics. A band edge is the bulk's in the same functional, lined up by the potential in its layer. Every functional's start, top and end were solved with a search for lower electronic states. This is one step at one site of one model, and another mechanism can be lower. The energies have no vibrations, tunnelling or temperature.", "known_errors": "Against 10 measured activation energies of H₂'s reaction with dangling bonds and of the H's loss, with zero-point terms, HSE06 was 0.35 eV off on average (16% of their size). That missed our marks, but beat predicting no change between like cases. The others' mean misses were: HISS 0.36 eV (17%), r²SCAN 0.39 eV (18%). At the Si and Ge of a channel, its barriers counted from H₂ in the gas were on average 0.33 eV too low (21%), and its energies to free an H atom 0.48 eV too high (18%). Some of the measured barriers count from H₂ dissolved in the oxide, which could move that first error by 0.1 eV (6%) either way. Those are all in Si, SiGe, SiC or SiO₂, and no other material's, passivant's or step's energy was checked. In 162 cases drawn at random, a wider search from another seed found a top over 0.1 eV lower in r²SCAN for 11, by up to 1.05 eV (65% of its barrier). In 124 cases, VASP's r²SCAN barrier on the same structures differed by 0.01 eV on average (0.9%).", "notes": ["The path was begun for the named step, so a more direct one between these ends can be much lower.", "In HSE06 and r²SCAN the step between the relaxed ends differs from its name, as Si206–H268 also breaks and H267–H268 is parted at both ends."], "conventions": "The reaction energy is the end's less the start's. Each is this route's own local minimum, with the reactants or the products side by side, and their lowest form can lie well under it. Atoms keep their numbers in the clean stack, but for added ones and the site's own H, which follow those, and z runs across the layers. Each near atom is given in one periodic image, so a bond may cross the cell's edge. An IAO charge is an atom's charge in our DFT code's intrinsic atomic orbitals. This thin cell's gap is wider than the bulk's, so it can hold a carrier on atoms that it would leave in a thick layer.", "bonds_in_HSE06": {"broken": ["Al23–H268", "Ga24–H267", "Ga27–H267", "Si206–H268"], "formed": ["Al23–H267", "Ga24–H268", "Ga27–H268", "Si206–H267"]}, "barrier_eV": {"HSE06": 2.74, "HISS": 3.04, "r²SCAN": 2.78}, "reverse_barrier_eV": {"HSE06": 2.74, "HISS": 3.04, "r²SCAN": 2.78}, "reaction_energy_eV": {"HSE06": 0.0, "HISS": 0.0, "r²SCAN": 0.0}, "agreement_of_the_functionals": {"spread_of_the_barrier": "0.30 eV, or 11% of HSE06's barrier", "all_give_the_reaction_energy_one_sign": true}, "paths": {"HSE06": {"distance_along_it_angstrom": [0.0, 0.99, 2.16, 3.1, 4.0, 5.02, 5.89], "uncorrected_energy_eV": [0.0, 0.35, 2.33, 2.72, 2.16, 0.29, 0.0], "lengths_angstrom": {"Al23–H267": [2.83, 2.27, 2.0, 1.97, 1.95, 1.75, 1.7], "Al23–H268": [1.7, 1.77, 1.98, 2.03, 2.01, 2.36, 2.83], "Ga24–H267": [1.79, 1.92, 2.36, 2.73, 2.98, 3.01, 2.73], "Ga24–H268": [2.73, 3.11, 3.13, 2.96, 2.29, 1.92, 1.79], "Ga27–H267": [1.66, 1.78, 2.31, 3.1, 3.07, 3.07, 2.87], "Ga27–H268": [2.87, 3.03, 2.97, 2.6, 2.15, 1.73, 1.66], "Si206–H267": [2.73, 2.67, 2.02, 1.86, 1.59, 1.5, 1.54], "Si206–H268": [1.54, 1.5, 1.71, 1.91, 2.1, 2.67, 2.73], "H267–H268": [1.85, 1.82, 0.87, 0.76, 1.02, 1.82, 1.85]}}, "r²SCAN": {"distance_along_it_angstrom": [0.0, 1.07, 2.11, 3.05, 3.95, 4.95, 5.8], "uncorrected_energy_eV": [0.0, 0.47, 2.31, 2.75, 2.12, 0.31, 0.0], "lengths_angstrom": {"Al23–H267": [2.85, 2.2, 1.98, 1.96, 1.96, 1.75, 1.7], "Al23–H268": [1.7, 1.79, 1.99, 2.01, 2.01, 2.35, 2.85], "Ga24–H267": [1.78, 1.94, 2.32, 2.71, 2.96, 2.98, 2.72], "Ga24–H268": [2.72, 3.1, 3.12, 2.96, 2.29, 1.93, 1.78], "Ga27–H267": [1.66, 1.79, 2.29, 3.08, 3.06, 3.06, 2.87], "Ga27–H268": [2.87, 3.02, 2.94, 2.59, 2.11, 1.72, 1.66], "Si206–H267": [2.74, 2.62, 2.04, 1.87, 1.58, 1.5, 1.54], "Si206–H268": [1.54, 1.5, 1.68, 1.93, 2.12, 2.68, 2.74], "H267–H268": [1.86, 1.74, 0.9, 0.76, 1.03, 1.8, 1.86]}}}, "hydrogen's_vibrations_in_r²SCAN": {"moving_atoms_with_all_others_held": ["H267", "H268"], "harmonic_modes_per_cm": {"start": [746, 853, 906, 1243, 1631, 2123], "top": ["647i", 549, 734, 942, 1253, 4016], "end": [746, 853, 906, 1244, 1626, 2121]}, "zero_point_energy_to_add_eV": {"barrier": {"H": 0.0, "D": 0.0}, "reverse_barrier": {"H": 0.0, "D": 0.0}, "reaction_energy": {"H": 0.0, "D": 0.0}}}, "rates": {"about": "Estimates as (kT/h) exp(−barrier/kT), with any zero-point term above, and with no entropy or tunnelling. They are for atoms that already lie as at that end, so the supply of a reactant isn't in them. A barrier under 0.15 eV has none, nor has a path with no top between its ends, or an end that is held or that lies over a dip. The isotope ratio is from the harmonic partition functions of the modes above. An error of 0.1 eV is a factor of 18 at 125 °C, and of 6 at 400 °C.", "forward at 125 °C": {"log10_per_second": {"HSE06": -21.8, "HISS": -25.6, "r²SCAN": -22.3}, "spread_in_decades": 3.8, "rate_over_that_with_D_for_every_moving_H": 1.0}, "forward at 400 °C": {"log10_per_second": {"HSE06": -7.4, "HISS": -9.6, "r²SCAN": -7.7}, "spread_in_decades": 2.2, "rate_over_that_with_D_for_every_moving_H": 1.0}, "reverse at 125 °C": {"log10_per_second": {"HSE06": -21.8, "HISS": -25.6, "r²SCAN": -22.3}, "spread_in_decades": 3.8, "rate_over_that_with_D_for_every_moving_H": 1.0}, "reverse at 400 °C": {"log10_per_second": {"HSE06": -7.4, "HISS": -9.6, "r²SCAN": -7.7}, "spread_in_decades": 2.2, "rate_over_that_with_D_for_every_moving_H": 1.0}}, "electrons_in_HSE06": {"gap of Al₀.₂₅Ga₀.₇₅N, eV": 3.72, "start": {"iao_charges": {"H267": -0.18, "H268": -0.27, "Si206": 1.71, "Al23": 1.06, "Ga24": 0.83, "Ga27": 0.79}, "localised orbitals over the valence edge of Al₀.₂₅Ga₀.₇₅N": [{"eV": 3.97, "spin": "both", "filling": 0.0, "largest_shares": {"Ga24": 0.16, "H267": 0.13, "Ga27": 0.11, "H268": 0.07}}]}, "top": {"iao_charges": {"H267": 0.04, "H268": 0.09, "Si206": 1.81, "Al23": 1.03, "Ga24": 0.56, "Ga27": 0.51}, "localised orbitals over the valence edge of Al₀.₂₅Ga₀.₇₅N": [{"eV": 0.46, "spin": "both", "filling": 1.0, "largest_shares": {"Ga27": 0.2, "Ga24": 0.18, "N42": 0.08, "N39": 0.07}}, {"eV": 3.79, "spin": "both", "filling": 0.0, "largest_shares": {"Ga24": 0.17, "Ga27": 0.13, "H268": 0.09, "H267": 0.07}}]}, "end": {"iao_charges": {"H267": -0.27, "H268": -0.18, "Si206": 1.71, "Al23": 1.06, "Ga24": 0.83, "Ga27": 0.79}, "localised orbitals over the valence edge of Al₀.₂₅Ga₀.₇₅N": [{"eV": 3.97, "spin": "both", "filling": 0.0, "largest_shares": {"Ga24": 0.16, "H268": 0.13, "Ga27": 0.11, "H267": 0.07}}]}}, "ends_in_HSE06": {"start": [{"atom": "H267", "bonds_angstrom": {"Ga27": 1.664, "Ga24": 1.79}, "bond_angles_degrees": [152.0]}, {"atom": "H268", "bonds_angstrom": {"Si206": 1.539, "Al23": 1.703}, "bond_angles_degrees": [147.6]}, {"atom": "Si206", "bonds_angstrom": {"H268": 1.539, "O160": 1.559, "O246": 1.604, "O251": 1.612}, "bond_angles_degrees": [96.5, 100.1, 100.3, 108.1, 120.3, 124.5]}, {"atom": "Al23", "bonds_angstrom": {"H268": 1.703, "N8": 1.829, "N5": 1.863, "N38": 1.881}, "bond_angles_degrees": [88.8, 96.2, 114.4, 114.7, 117.8, 121.5]}, {"atom": "Ga24", "bonds_angstrom": {"H267": 1.79, "N12": 1.905, "N6": 1.991, "N39": 1.994}, "bond_angles_degrees": [87.6, 99.3, 111.7, 112.9, 114.0, 128.5]}, {"atom": "Ga27", "bonds_angstrom": {"H267": 1.664, "N14": 1.911, "N42": 1.917, "N13": 1.996}, "bond_angles_degrees": [93.0, 102.7, 111.7, 111.9, 117.2, 118.3]}], "end": [{"atom": "H267", "bonds_angstrom": {"Si206": 1.539, "Al23": 1.703}, "bond_angles_degrees": [147.6]}, {"atom": "H268", "bonds_angstrom": {"Ga27": 1.663, "Ga24": 1.79}, "bond_angles_degrees": [152.0]}, {"atom": "Si206", "bonds_angstrom": {"H267": 1.539, "O160": 1.559, "O246": 1.604, "O251": 1.612}, "bond_angles_degrees": [96.5, 100.1, 100.3, 108.1, 120.3, 124.5]}, {"atom": "Al23", "bonds_angstrom": {"H267": 1.703, "N8": 1.828, "N5": 1.863, "N38": 1.88}, "bond_angles_degrees": [88.8, 96.1, 114.4, 114.7, 117.8, 121.5]}, {"atom": "Ga24", "bonds_angstrom": {"H268": 1.79, "N12": 1.905, "N6": 1.991, "N39": 1.994}, "bond_angles_degrees": [87.6, 99.3, 111.7, 112.9, 114.0, 128.5]}, {"atom": "Ga27", "bonds_angstrom": {"H268": 1.663, "N14": 1.911, "N42": 1.917, "N13": 1.996}, "bond_angles_degrees": [93.0, 102.7, 111.7, 111.9, 117.2, 118.3]}]}, "near_atoms_in_HSE06_angstrom": {"start": {"H268": [-0.4, 0.16, 0.32], "H267": [0.11, 1.63, 1.32], "Si206": [-0.46, 0.61, -1.15], "Al23": [-0.65, -1.09, 1.45], "O251": [0.91, -0.09, -1.61], "N8": [0.68, -2.19, 0.82], "O246": [-1.93, 0.09, -1.55], "O160": [-0.54, 2.15, -0.96], "Ga27": [1.76, 1.63, 1.51], "N5": [-2.36, -1.33, 0.77], "Si192": [2.44, 0.43, -1.18], "N13": [2.82, 0.22, 0.58], "Si209": [-2.33, -1.43, -1.03], "Ga24": [-1.49, 2.44, 1.34], "O170": [-1.1, -2.26, -1.53], "O255": [2.16, 2.0, -1.28], "N38": [-0.57, -0.77, 3.31], "N6": [-3.21, 1.82, 0.55], "N42": [1.63, 1.51, 3.42], "N14": [2.25, 3.39, 0.95], "Al56": [-0.14, 1.01, 3.95], "Ga20": [0.34, -3.89, 1.62], "N12": [-0.96, 4.18, 0.76], "Si208": [2.4, 3.5, -0.82], "N39": [-1.47, 2.25, 3.32], "Ga18": [-2.85, -3.06, 1.54], "Al50": [-2.32, -1.24, 4.01], "Ga19": [0.8, 4.58, 1.5], "Ga17": [-2.31, 5.37, 1.46]}, "top, those over 0.1 Å from the start": {"H268": [0.0, 0.0, 0.0], "H267": [-0.76, 0.01, -0.04], "Si206": [-0.41, 0.7, -1.73], "Al23": [-0.63, -1.07, 1.6], "O251": [0.97, -0.08, -1.82], "O246": [-1.85, 0.03, -1.79], "O160": [-0.45, 2.18, -1.32], "Ga27": [1.44, 1.59, 1.47], "N5": [-2.29, -1.24, 0.74], "Ga24": [-1.29, 2.29, 1.37], "N38": [-0.58, -0.79, 3.42]}, "end, those over 0.1 Å from the start": {"H268": [0.1, 1.63, 1.32], "H267": [-0.4, 0.16, 0.32]}}, "run_times": ["r²SCAN relaxation in our DFT code (266 atoms): 43 s on 16 vCPUs (AMD EPYC).", "r²SCAN single point with a search for lower states in our DFT code, 4 runs (266 to 267 atoms): 146 to 514 s each on 16 vCPUs (AMD EPYC, Intel Xeon).", "sketches of the reaction's routes from a model of springs: 5 s on 2 vCPUs (AMD EPYC).", "searches for saddles and their ends with a learned potential, and not DFT (267 atoms): 64 s on one shared H100.", "r²SCAN single point in our DFT code, 2 runs (267 atoms): 58 to 60 s each on 16 vCPUs (AMD EPYC).", "r²SCAN relaxation of a reaction's end in our DFT code, 5 runs (267 atoms): 125 to 451 s each on 16 vCPUs (AMD EPYC, AMD EPYC 9755, Intel Xeon).", "search of the reaction's routes with the learned potential PET-MAD (267 atoms): 1,455 s on 16 vCPUs (AMD EPYC).", "r²SCAN elastic band in our DFT code (267 atoms): 1,930 s on 16 vCPUs (Intel Xeon 6975P-C).", "HSE06 relaxation in our DFT code (266 atoms): 25 s on one H100.", "HSE06 single point with a search for lower states in our DFT code (266 atoms): 35 s on one H200.", "HSE06 relaxation of a reaction's end in our DFT code, 2 runs (267 atoms): 264 to 291 s each on 16 vCPUs (AMD EPYC).", "HSE06 elastic band in our DFT code (267 atoms): 4,047 s on 32 vCPUs (Intel Xeon).", "HSE06 single point with a search for lower states in our DFT code, 3 runs (267 atoms): 37 to 38 s each on one H100.", "HISS single point with a search for lower states in our DFT code, 4 runs (266 to 267 atoms): 53 to 73 s each on one H100.", "r²SCAN displacements of hydrogen in our DFT code, 3 runs (267 atoms): 302 to 823 s each on 16 vCPUs (AMD EPYC, Intel Xeon)."]}